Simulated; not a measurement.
{"formula": "CaAu4Al8Si", "space_group": "I4/mmm", "property": "relaxed structure and formation energy", "method": {"name": "r²SCAN", "program": "our DFT code", "known_error": "On alloys and other crystals with few anions or none in our tests, it missed measured formation enthalpies by 0.05 eV per atom and volumes by 1.5% on average. Its competing phases and elements may have used any of our builds. Put on one zero, their energies agreed within 0.13 meV per atom in nine of ten, but about one magnetic run in fifty ended in another state."}, "notes": ["A learned potential took the relaxation's first steps, and DFT finished it. No distortion of lower symmetry was looked for, except any that an order of spins or orbitals brings, so the crystal may be unstable against one.", "The values with spin–orbit coupling rest on a further run, with no atom moved. All the others leave it out. In our tests on six compounds, our DFT code and VASP differed by 0.01 eV per atom on average in the coupling's effect on the formation energy.", "The hull is built from a list of measured and predicted phases of these elements, in the same method. Most of those were relaxed by a learned potential and then loosely by DFT, which in a few left the potential's cell as it was.", "In our tests the cohesive energies of 22 transition metals missed by 0.4 eV per atom on average, and a compound carries its elements' errors in proportion.", "The states at the Fermi level are averaged over about 0.1 eV.", "A label such as Au1 counts that element's sites, in the structure's order.", "The formation energy is relative to fcc Ca, fcc Au, fcc Al and diamond Si.", "Our list of phases has no other structure of this formula, so none was compared."], "structure": {"cell": {"a": 5.99, "c": 28.853}, "sites": [["Ca", "4d", 0, 0.5, 0.25], ["Au", "2a", 0, 0, 0], ["Au", "2b", 0, 0, 0.5], ["Au", "4e", 0, 0, 0.2076], ["Au", "8g", 0, 0.5, 0.1043], ["Al", "16m", 0.2497, 0.2497, 0.1561], ["Al", "16m", 0.2494, 0.2494, 0.4478], ["Si", "4e", 0, 0, 0.2929]], "relaxed_in": "r²SCAN", "before_relaxation": {"source": "a guess, made by putting other elements into another crystal's structure, and relaxing or resizing it with learned potentials", "space_group": "I4/mmm", "cell": {"a": 6.018, "c": 28.762}, "sites": [["Ca", "4d", 0, 0.5, 0.25], ["Au", "2a", 0, 0, 0], ["Au", "2b", 0, 0, 0.5], ["Au", "4e", 0, 0, 0.2079], ["Au", "8g", 0, 0.5, 0.1051], ["Al", "16m", 0.2484, 0.2484, 0.1568], ["Al", "16m", 0.2496, 0.2496, 0.4478], ["Si", "4e", 0, 0, 0.2927]]}}, "values": {"formation_energy_eV_per_atom": -0.536, "energy_above_hull_meV_per_atom": 0, "cohesive_energy_eV_per_atom": 4.05, "band_gap_eV": 0.0, "states_at_fermi_level_per_eV_per_atom": 0.22, "unenhanced_sommerfeld_coefficient_mJ_per_K2_per_mol_of_atoms": 0.51, "density_g_per_cm3": 6.88, "volume_Å3_per_atom": 18.49, "magnetic_order": "none", "formation_energy_with_spin_orbit_eV_per_atom": -0.576, "band_gap_with_spin_orbit_eV": 0.0, "states_at_fermi_level_with_spin_orbit_per_eV_per_atom": 0.22, "dimensions_of_bonding": 3, "is_polar": false, "nearest_neighbours_Å": {"Au–Si": 2.46, "Al–Si": 2.58, "Au–Al": 2.59, "Ca–Au": 3.24}, "neighbours": {"Ca": "4 Au at 3.24 Å, 4 Si at 3.24 Å and 8 Al at 3.44 Å", "Au1, Au2 and Au4": "8 Al at 2.59 to 2.60 Å [cube]", "Au3": "1 Si at 2.46 Å, 4 Al at 2.59 Å and 4 Ca at 3.24 Å", "Al1": "1 Si at 2.58 Å, 3 Au at 2.59 Å, 5 Al (2 at 2.99 and 3 at 3.00 Å) and 2 Ca at 3.44 Å", "Al2": "4 Au at 2.60 Å and 6 Al (2 at 2.99, 3 at 3.00 and 1 at 3.01 Å)", "Si": "1 Au at 2.46 Å, 4 Al at 2.58 Å and 4 Ca at 3.24 Å"}, "lowest_mixture_of_other_formulas": [{"formula": "CaAu2Al4Si", "space_group": "P4/nmm", "share_of_atoms": 0.571, "formation_energy_eV_per_atom": -0.569, "structure_is_by_analogy": true}, {"formula": "AuAl2", "space_group": "Fm-3m", "share_of_atoms": 0.429, "formation_energy_eV_per_atom": -0.483, "structure_is_from": "the Materials Project"}], "energy_above_that_mixture_meV_per_atom": -4}, "notes_on_the_results": {"notes": ["The relaxed crystal is itself among the listed phases, one built by analogy with a form of SmAu₄Al₈Si.", "No moments survive from a start with parallel spins."]}, "run_times": {"relaxation_and_ground_state": ["The learned potential PET-MAD, first guess at the structure, which DFT may not use (28 atoms): 11 s on 4 vCPUs (AMD EPYC).", "Our DFT code, r²SCAN single point, 2 runs (28 atoms): 41 s (25 k-points, spin-polarised) and 47 s (72 k-points, light settings) on 4 vCPUs (Intel Xeon).", "Our DFT code, r²SCAN single point, 2 runs (28 atoms): 9 s (243 k-points) and 15 s (72 k-points, spin-polarised, light settings) on 16 vCPUs.", "Our DFT code, r²SCAN relaxation, 2 runs (28 atoms): 8 s (72 k-points, 5 steps) and 29 s (243 k-points, 4 steps) on 16 vCPUs.", "Our DFT code, r²SCAN single point with band energies (28 atoms, 100 k-points, bands at 60 k-points): 16 s on 16 vCPUs (AMD EPYC).", "Our DFT code, r²SCAN single point with density of states (28 atoms, 49 k-points, 392-point k-mesh for the density of states): 12 s on 16 vCPUs (AMD EPYC).", "Our DFT code, r²SCAN+SOC single point with density of states (28 atoms, 49 k-points, 392-point k-mesh for the density of states): 40 s on 16 vCPUs (AMD EPYC).", "Together these used 41 vCPU-minutes."]}}